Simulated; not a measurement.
{"material": "amorphous Hf₅₉La₃₂Sr₉ oxynitride with 30% N", "nominal_atomic_percent": {"Hf": 23.4, "La": 12.69, "N": 18.1, "O": 42.24, "Sr": 3.57}, "how_its_cells_were_made": "The learned potential PET-MAD-S 1.6 cooled 6 melts of about 100 atoms (starting temperature 4400 to 4500 K) at 96 to 99 K/ps, with its pressure corrected to DFT's, to 45% of their starting temperature, and then to 300 K in a few ps. VASP, in r²SCAN+rVV10 without spin, then relaxed each glass's atoms and volume at 0 K. Springs kept the hot anions from pairing. So fast a quench leaves more disorder than a real glass has, and the composition may really crystallise or unmix.", "cell": "Number 6 of 6. One cell's values scatter about the glass's.", "atoms_in_the_cell": {"Hf": 22, "La": 13, "N": 17, "O": 41, "Sr": 3}, "structure": {"method": "A learned potential's quench, last relaxed in r²SCAN+rVV10 by our DFT code.", "cubic_cell_side_angstrom": 11.326, "positions_angstrom": {"Hf": [[1.75, 7.54, 6.09], [4.41, 5.07, 7.91], [8.78, 11.13, 6.38], [8.73, 6.04, 1.7], [1.01, 3.11, 2.21], [6.71, 8.54, 6.39], [8.26, 2.71, 7.44], [9.31, 3.01, 2.61], [3.57, 0.87, 2.97], [2.93, 2.07, 8.58], [0.5, 6.18, 2.53], [4.33, 8.04, 8.52], [5.13, 1.83, 10.78], [9.67, 8.34, 7.54], [6.31, 11.26, 8.31], [5.83, 7.03, 0.36], [1.63, 9.48, 3.37], [0.01, 2.67, 8.1], [5.29, 2.29, 6.43], [9.64, 11.23, 2.02], [6.3, 9.15, 3.37], [1.19, 0.83, 0.1]], "La": [[10.39, 5.42, 5.54], [0.4, 10.71, 8.44], [6.93, 0.87, 3.87], [9.63, 5.8, 10.06], [3.96, 6.74, 3.29], [2.65, 4.8, 10.94], [8.8, 2.02, 10.8], [6.83, 5.43, 5.15], [11.29, 8.72, 0.27], [3.51, 10.62, 6.23], [9.56, 8.86, 4.25], [2.49, 4.12, 5.12], [6.0, 3.81, 1.96]], "N": [[5.24, 9.59, 7.49], [7.89, 6.88, 0.02], [10.95, 1.57, 1.72], [7.08, 1.26, 6.4], [9.85, 1.43, 7.18], [7.33, 10.0, 5.05], [8.5, 7.33, 6.24], [7.99, 9.9, 7.93], [1.54, 1.09, 7.44], [4.63, 1.73, 1.45], [10.92, 4.15, 3.27], [8.84, 4.12, 1.05], [5.84, 7.68, 4.68], [4.6, 1.03, 7.81], [5.19, 8.3, 10.3], [10.89, 6.33, 0.67], [10.42, 9.89, 6.51]], "O": [[8.19, 1.33, 1.82], [1.55, 3.58, 9.06], [2.02, 4.93, 2.05], [8.06, 9.65, 2.36], [2.15, 11.13, 4.39], [3.05, 0.98, 10.33], [9.92, 6.72, 3.31], [4.61, 1.58, 4.7], [1.4, 6.11, 4.54], [1.75, 7.84, 2.07], [2.15, 2.3, 3.57], [0.01, 7.05, 7.07], [3.13, 6.05, 6.58], [4.98, 10.68, 3.26], [3.57, 3.41, 7.01], [0.5, 8.55, 4.69], [6.97, 5.98, 2.63], [9.7, 10.67, 0.1], [9.62, 3.6, 8.95], [5.92, 11.28, 10.35], [4.27, 3.48, 9.65], [11.28, 1.31, 9.89], [7.62, 3.26, 3.72], [10.03, 8.13, 9.56], [1.36, 10.21, 10.6], [11.08, 9.82, 2.47], [3.01, 8.54, 4.66], [7.39, 1.68, 9.03], [3.5, 6.2, 9.26], [6.13, 4.0, 7.18], [4.63, 5.52, 0.86], [2.47, 8.85, 7.57], [5.6, 6.75, 7.56], [2.29, 11.08, 1.75], [4.7, 4.72, 4.19], [1.76, 2.75, 0.4], [6.61, 2.98, 11.23], [9.4, 0.31, 4.18], [8.64, 4.22, 6.19], [5.21, 8.26, 1.81], [0.4, 3.62, 6.34]], "Sr": [[4.0, 10.1, 0.22], [7.85, 9.34, 10.53], [0.24, 1.21, 5.11]]}}, "density": {"method": "The volume that VASP's r²SCAN+rVV10 gave after the learned potential's quench.", "known_error": "It was 4% from the measured density (root mean square) in 45 oxide glasses and dense films.", "g_per_cm3": 7.87}, "thermal_conductivity": {"method": "Calculated by the harmonic theory of Allen and Feldman, in r²SCAN+rVV10 without spin, by our plane-wave PAW DFT code. That relaxed the cell's atoms again at its volume, to 0.003 eV/Å, and found its force constants by perturbation theory, at 500 eV and Γ. They were interpolated to 4×4×4 wavevectors, with the long-ranged forces of the Born charges. A mode's diffusivity sums its couplings to the others by the heat flux, and we gave that sum's delta function a Gaussian's standard deviation of 0.98 meV, which is four spacings of the lower half of the modes. The modes have Bose–Einstein statistics, and the structure is frozen at every temperature. Anharmonicity, the long free paths of sound waves, any electrons' heat and a film's interfaces are left out.", "known_error": "It usually reads low, and it failed its check on films. For about 55 bulk oxide glasses at room temperature, it gave a median 0.8 of the measured value, and 0.65 to 1.1 for eight in ten. About a quarter of those were measured as diffusivities, which we multiplied by our own heat capacities. For 19 oxide and nitride films the median was 0.8 too, but that range was 0.5 to 1.6, and it predicted the changes between one laboratory's films no better than assuming none. In–Zn and In–Ga–Zn oxides read 0.45 to 0.75, and no oxide of Hf or Zr could be checked. Other temperatures are nearly unchecked, and the cold values can be much lower still, as Si₃N₄'s was at 100 K.", "at_300_k_w_per_m_k": 0.718, "along_x_y_and_z_at_300_k_w_per_m_k": [0.75, 0.739, 0.663], "by_temperature_w_per_m_k": {"100 K": 0.388, "150 K": 0.517, "200 K": 0.609, "250 K": 0.673, "300 K": 0.718, "400 K": 0.772, "500 K": 0.801, "600 K": 0.818}}, "dielectric_response": {"method": "Perturbation theory in r²SCAN+rVV10 by our DFT code, on a shifted 2×2×2 mesh, with the ions' part from the harmonic modes at Γ. One soft mode can dominate that part in a cell.", "known_error": "These weren't themselves checked against measurements. In 356 oxide cells both constants were a median 2% above those of a method in VASP, whose static constant erred by about 25% against measured oxides. That one was 1.6 to 1.8 times too high for five of nine films with much La or Zr, and only 0.4 to 0.6 of the four highest measured constants, those of Nb₂O₅, SrTa₂O₆, LaLuO₃ and a bismuth borate.", "electronic_dielectric_constant": 4.94, "static_dielectric_constant": 25.6, "mean_born_charges_e": {"Hf": 4.59, "La": 4.16, "N": -3.14, "O": -2.66, "Sr": 2.56}}, "run_times": ["r²SCAN+rVV10 relaxation, perturbation theory with a field and Allen–Feldman sums in our DFT code (96 atoms): 845 s on 16 vCPUs (AMD EPYC)."]}